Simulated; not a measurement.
{"film": "amorphous In–Ga–Zn oxide (In:Ga:Zn = 2:1:3)", "atoms_in_a_cell": {"In": 24, "Ga": 12, "Zn": 36, "O": 90}, "method": "Plane-wave PAW calculations in our DFT code, on periodic amorphous cells of about 72 metal atoms, which a learned potential quenched and r²SCAN relaxed. The other methods are single points there, and the nuclei are at rest. DD-PBE0 has 1/ε∞ of exact exchange, and HISS is a double range-separated hybrid. DD-RSH-CAM has Thomas and Fermi's range here, counting the d shells, which isn't fitted to ε(q) as the published method's is. In the gaps that share is 0.26 and that range 1.29 Å⁻¹, while for ε∞ DD-PBE0's share is 1.11 over r²SCAN's ε∞ of the cell. The structures are from the one k-point (¼, ¼, ¼), and the levels and masses from a 2×2×2 mesh that includes Γ. Permittivities are by perturbation theory, with the field on a shifted 2×2×2 mesh. The middle of the smooth cutoff is at 540 eV, or 510 in the hybrids and 570 in TASK, and the ageing's trials were at 330.", "film's_making": "The film is modelled by 7 cubic, periodic and stoichiometric cells of 162 atoms, with no surface and no hydrogen of their own. A learned potential cooled each from a melt, at 10 K/ps from 1,900 to 700 K, at no pressure. 3 more of this film's cells were dropped for beginning to crystallise. r²SCAN relaxed the cells to zero pressure, though a cube keeps a shear stress of about 1 GPa, and aged them: it put a vacancy (neutral, and +2) or a proton at each O, or a hydride beside each metal atom, relaxed, undid that and relaxed again, and kept any form that was over 0.04 eV lower with no O–O or metal–metal bond. A wider search can still find lower ones. A sputtered or ALD film isn't made so, and its structure may differ.", "definitions": "The gap is from the highest filled level to the lowest empty one. The former is a localised tail state, so it isn't a Tauc gap. An edge's zero is the electrostatic potential within 0.5 Å of the O nuclei, less the free atom's, as a mean. It depends on the PAW datasets, so only changes between films in one method mean anything. Those aren't band offsets, since the zero moves with O's neighbours, as a core level does. The mass is the mean of three at the conduction band's minimum, with no carriers. The ions' part is harmonic and at fixed strain, and one soft mode can raise it greatly, so a film's is its cells' median. A metal atom is bonded to each O within 2.65 Å for In, 2.4 for Ga and 2.5 for Zn. The number of atoms that a state is spread over is the inverse of the sum of their shares' squares. Bragg strength is the mean of the three largest |⟨exp(ik·r)⟩|², and crystal-like atoms are counted by Steinhardt's q₆, each for the more ordered of the cations and the anions. A cell that passed 0.35 or 25% was dropped.", "known_errors": "In one cell of InGaZnO₄, Γ alone gave gaps within 0.05 eV (1.1%) of this mesh's in r²SCAN, TASK, HSE06, PBE0, DD-RSH-CAM and G₀W₀, and finer meshes raised r²SCAN's ε∞ by 0.4%. G₀W₀'s gap there, at Γ, was 21% wider from HSE06 than from r²SCAN. Before any ageing, eight cells of InGaZnO₄ that were three times as large had mean gaps at Γ 11 ± 4% narrower in r²SCAN and 7 ± 2% in HSE06 than eight of this size (with standard errors). So the gap isn't converged in size, probably since a larger cell holds a deeper tail state. In r²SCAN those cells were 1.3 ± 0.8% denser, and their mean bonds 0.1 to 0.2% longer. For ten cells drawn at random across the films, r²SCAN in VASP (at 600 eV, with its own PAW datasets) gave gaps at Γ 1.2 to 2.7% narrower than our DFT code's, and pressures of 0.8 to 1.1 GPa, which our DFT code's stiffnesses turn into 0.8 to 1.2% more volume. With harder datasets, at 750 eV and Γ alone, one of them had −0.6 GPa.", "lab_check": "Against measured films, r²SCAN's densities of InGaZnO₄, In₂O₃ and Ga₂O₃ were 2.3% off and the peaks of six bond lengths 0.9% (root mean squares), within our bars of 5 and 2%. Ten measured gaps, of eight compositions from In:Ga:Zn 1:0:1 to Ga₂O₃, were compared with the nearest of ours. On average HSE06's were 21% too narrow, which misses our bar of 15%, r²SCAN's 56%, TASK's 25% and those of G₀W₀ on r²SCAN 6%, while HISS's were 8% too wide, DD-PBE0's 9% and DD-RSH-CAM's 34%. A measured gap is an extrapolated onset, which leaves out the tail states that set these. HSE06's changes with composition were off by 18% of the measured changes (0.14 eV), within our bar of 50%. With no bar set, for InGaZnO₄ and Ga₂O₃ the root of DD-PBE0's ε∞ was 3 to 5% under the refractive index at 620 to 980 nm, and that ε∞ with the ions' part was 1 and 10% over the static permittivity. The masses and edges weren't checked.", "cell": 1, "structure_in_r²SCAN": {"cube's_side_Å": 12.5601, "positions_Å": ["In 0.249 2.367 8.343", "In 2.477 12.058 8.112", "In 3.499 2.529 1.033", "In 8.646 2.667 0.365", "In 10.611 4.564 7.084", "In 8.623 6.391 5.191", "In 9.197 9.744 0.417", "In 1.586 9.019 3.466", "In 5.257 5.555 5.485", "In 7.630 5.825 11.586", "In 8.861 2.105 9.536", "In 0.828 3.411 11.899", "In 1.293 0.273 11.497", "In 3.026 8.434 7.180", "In 1.611 5.418 1.766", "In 7.722 5.506 8.284", "In 7.396 0.337 5.095", "In 1.389 5.342 7.733", "In 1.332 0.012 4.533", "In 0.270 3.699 5.080", "In 3.085 11.270 1.298", "In 12.409 2.089 2.265", "In 1.475 6.786 10.625", "In 6.727 8.950 6.324", "Ga 11.491 12.434 9.241", "Ga 7.661 8.494 9.960", "Ga 0.022 9.956 11.589", "Ga 10.096 10.126 9.708", "Ga 9.163 0.242 2.205", "Ga 10.868 0.593 12.403", "Ga 11.003 4.995 10.213", "Ga 6.437 10.825 2.833", "Ga 10.731 8.874 3.410", "Ga 5.872 3.049 11.317", "Ga 7.797 5.207 2.215", "Ga 6.085 0.495 0.660", "Zn 10.292 7.597 10.942", "Zn 4.279 4.961 8.198", "Zn 4.263 0.217 10.988", "Zn 8.292 11.912 7.747", "Zn 10.723 1.021 6.731", "Zn 2.591 6.284 4.846", "Zn 2.970 3.243 3.953", "Zn 5.587 0.779 8.619", "Zn 10.961 5.678 3.264", "Zn 7.421 8.169 2.223", "Zn 3.021 2.141 6.566", "Zn 0.360 9.012 8.440", "Zn 4.313 0.394 3.466", "Zn 2.914 8.279 0.379", "Zn 3.094 2.759 9.824", "Zn 10.860 12.369 4.297", "Zn 8.704 10.243 4.718", "Zn 2.986 9.802 10.498", "Zn 10.786 5.117 0.444", "Zn 12.129 10.457 5.952", "Zn 5.416 10.030 8.977", "Zn 7.916 12.236 10.976", "Zn 4.741 11.789 6.200", "Zn 5.659 2.728 6.337", "Zn 5.024 5.951 2.402", "Zn 9.844 8.256 7.287", "Zn 4.565 8.827 4.085", "Zn 12.392 7.438 5.770", "Zn 4.974 7.514 10.329", "Zn 12.162 11.195 1.778", "Zn 8.380 2.838 6.275", "Zn 6.194 3.062 3.267", "Zn 9.501 3.059 3.708", "Zn 12.322 7.856 1.068", "Zn 3.807 5.172 12.062", "Zn 5.785 10.116 12.344", "O 1.518 3.377 6.919", "O 7.561 0.437 9.201", "O 12.254 0.129 2.970", "O 3.555 7.011 11.515", "O 6.076 9.162 10.726", "O 10.264 11.656 1.060", "O 1.819 10.073 7.726", "O 4.102 3.606 5.554", "O 10.294 1.756 1.357", "O 5.862 0.903 6.728", "O 6.031 12.059 11.647", "O 5.931 4.428 7.487", "O 1.695 7.905 5.309", "O 5.061 1.870 10.170", "O 11.510 2.770 6.466", "O 1.692 7.569 1.714", "O 8.832 0.963 6.611", "O 8.746 3.621 8.044", "O 9.486 8.457 9.231", "O 1.292 2.143 4.135", "O 10.595 10.404 4.460", "O 3.826 9.927 12.397", "O 1.471 8.786 11.346", "O 9.028 6.111 3.198", "O 7.025 2.418 4.901", "O 4.396 2.309 2.966", "O 7.722 3.109 11.064", "O 3.220 1.527 8.356", "O 11.280 3.854 11.656", "O 5.594 2.254 0.439", "O 6.799 6.718 6.277", "O 5.720 4.868 11.503", "O 11.662 8.841 6.935", "O 0.932 11.046 0.309", "O 1.035 10.538 4.708", "O 1.411 3.271 1.436", "O 3.703 4.908 1.502", "O 4.288 6.852 4.022", "O 9.389 1.060 11.375", "O 7.612 11.017 6.162", "O 8.869 4.922 0.519", "O 12.007 4.413 8.767", "O 1.395 5.409 12.162", "O 3.424 9.595 2.693", "O 4.649 9.303 6.036", "O 2.580 12.543 2.825", "O 2.689 11.743 10.289", "O 2.918 0.219 5.976", "O 6.288 4.991 3.666", "O 12.257 9.323 2.419", "O 1.347 7.277 8.558", "O 7.818 0.768 1.069", "O 1.770 4.871 3.886", "O 11.980 12.428 5.867", "O 1.135 2.149 10.284", "O 11.166 7.327 4.291", "O 5.234 11.914 1.816", "O 7.127 9.375 8.336", "O 7.972 3.335 2.354", "O 11.793 12.084 11.045", "O 4.648 11.570 8.205", "O 8.072 11.590 3.318", "O 8.491 7.848 11.676", "O 10.125 11.426 8.441", "O 6.767 6.758 9.692", "O 11.919 9.832 9.850", "O 8.889 10.548 11.039", "O 0.504 0.232 8.396", "O 9.436 6.299 7.219", "O 6.495 9.158 3.732", "O 10.795 1.561 8.830", "O 2.779 4.760 9.266", "O 3.921 8.694 9.128", "O 11.838 6.567 10.713", "O 9.463 1.085 3.869", "O 9.303 4.293 5.314", "O 12.414 5.533 6.216", "O 11.943 6.015 1.601", "O 7.104 9.926 1.161", "O 6.700 6.531 1.428", "O 8.734 8.496 5.654", "O 9.318 8.775 2.258", "O 5.577 11.889 4.400", "O 0.008 1.394 0.191", "O 11.203 8.932 12.374", "O 11.401 3.712 3.394", "O 9.222 5.494 10.080", "O 3.150 0.569 0.068", "O 3.178 3.341 11.702", "O 3.444 6.234 6.772"], "greatest_shear_stress_from_being_held_cubic_GPa": 1.2}, "network_in_r²SCAN": {"percent_of_atoms_by_their_number_of_bonds": {"In": {"5": 21, "6": 75, "7": 4}, "Ga": {"4": 50, "5": 50}, "Zn": {"3": 6, "4": 83, "5": 11}, "O": {"3": 23, "4": 76, "5": 1}}, "bonds'_quartiles_Å": {"In–O": [2.131, 2.184, 2.258], "Ga–O": [1.85, 1.876, 1.95], "Zn–O": [1.948, 1.982, 2.023]}, "percent_of_linked_polyhedra_that_share": {"a corner": 80, "an edge": 20, "a face": 0}, "radius_of_a_cell's_widest_void_to_the_nuclei_Å": 2.4, "Bragg_strength": 0.17, "percent_of_crystal-like_atoms": 1, "mean_Bader_charges_e": {"In": 1.94, "Ga": 1.93, "Zn": 1.29, "O": -1.29}}, "edge_states_in_HSE06": {"highest_filled": {"atoms_that_it_is_spread_over": 13, "percent_on": {"In": 2, "Ga": 0, "Zn": 16, "O": 81}}, "lowest_empty": {"atoms_that_it_is_spread_over": 143, "percent_on": {"In": 23, "Ga": 6, "Zn": 23, "O": 48}}}, "warnings_on_these_values": ["permittivities: soft_polar_mode"], "values": {"gap, in eV": {"r²SCAN": 0.93, "TASK": 1.79, "HSE06": 2.02, "HISS": 2.91, "DD-PBE0": 2.81, "DD-RSH-CAM": 3.63, "G₀W₀ on r²SCAN": 2.38}, "valence edge against a reference at the O atoms, in eV": {"r²SCAN": -9.92, "TASK": -10.4, "HSE06": -10.75, "HISS": -11.75, "DD-PBE0": -11.24, "DD-RSH-CAM": -12.1}, "conduction edge against a reference at the O atoms, in eV": {"r²SCAN": -9.0, "TASK": -8.61, "HSE06": -8.73, "HISS": -8.83, "DD-PBE0": -8.43, "DD-RSH-CAM": -8.47}, "electron's effective mass, in m₀": {"r²SCAN": 0.206, "TASK": 0.262, "HSE06": 0.237}, "optical permittivity ε∞": {"r²SCAN": 4.39, "DD-PBE0": 3.93}, "ions' part of the static permittivity": {"r²SCAN": 11.9}, "density, in g/cm³": {"r²SCAN": 6.19}, "mean In–O bond, in Å": {"r²SCAN": 2.208}, "mean Ga–O bond, in Å": {"r²SCAN": 1.907}, "mean Zn–O bond, in Å": {"r²SCAN": 2.0}, "mean number of bonds of In": {"r²SCAN": 5.83}, "mean number of bonds of Ga": {"r²SCAN": 4.5}, "mean number of bonds of Zn": {"r²SCAN": 4.06}, "mean number of bonds of O": {"r²SCAN": 3.78}}, "ageing_in_r²SCAN": {"trials": 500, "of_which_lowered_the_cell": 9, "lower_forms_taken": 4, "each_cell's_fall_in_energy_eV": [0.82], "like_trials_afterwards_at_random_sites": 24, "falls_of_over_0.04_eV_in_those": []}, "note_on_the_runs": "A run of the ageing, or of its test, holds dozens to hundreds of relaxations, of which only the longest gives the steps and atoms below. A figure in a warning there is one run's.", "run_times": ["anneals by molecular dynamics, and relaxations with a learned potential, and not DFT, 7 runs (162 atoms): 123 to 1,185 s each on one shared H100.", "r²SCAN relaxation of the atoms and the volume, in our DFT code (162 atoms): 37 s on 16 vCPUs (AMD EPYC).", "r²SCAN relaxations that age the cell, in our DFT code, 2 runs (161 to 163 atoms): 430 to 1,212 s each on one H200.", "r²SCAN relaxation of the atoms and the volume, in our DFT code (162 atoms): 9 s on one H200.", "permittivities by perturbation theory, in r²SCAN and then DD-PBE0, in our DFT code (162 atoms): 149 s on one H200.", "single points in r²SCAN, TASK, HSE06, HISS, DD-PBE0, DD-RSH-CAM, with the search for lower states, in our DFT code (162 atoms): 185 s on one H200.", "G₀W₀ on r²SCAN, in our DFT code (162 atoms): 36 s on one H200.", "effective masses by perturbation theory, in r²SCAN, TASK and HSE06, in our DFT code (162 atoms): 19 s on one H200.", "r²SCAN relaxations that test the cell's ageing, in our DFT code (161 atoms): 107 s on one H200."]}